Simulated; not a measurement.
{"formula": "Mg2InSbN4", "space_group": "Pmn2_1", "property": "phonon spectrum", "method": {"name": "harmonic phonons by finite displacements in r²SCAN", "program": "The DFT code for the forces and phonopy 4.13 for the interpolation, with our own scripts for the force constants and sums", "known_error": "In our tests of r²SCAN on insulators without moments, the highest optical frequency at Γ, without any longitudinal shift, was typically 1.3% from the measured one (91 crystals) and the entropy at 298 K 1.2% (62), with nine in ten within about 6 and 4%, but one soft polar mode was 30% too low."}, "notes": ["The force constants are from frozen waves at 8 distinct wavevectors, on a superlattice that is at least 10 Å across.", "The LO–TO splitting is from Born charges and ε∞ found by perturbation theory with r²SCAN.", "The optical frequencies at Γ are without the shift of the longitudinal modes.", "The sums over the modes are given whether or not the crystal survives to each temperature, and leave out anharmonicity and thermal expansion.", "An instability between the calculated wavevectors could be missed, as could a weak one to a uniform strain.", "The Debye temperature is that of a Debye spectrum with the same mean frequency, and can lie far from the usual one, which rests on the sound waves.", "The dispersion's lines are in the reciprocal axes of the conventional cell, and run from Γ up to the wave that doubles the primitive cell. A point with * is interpolated, which is least sure for the lowest branches, and can make a real mode imaginary. At ζ = 0 the longitudinal modes have their shift for that direction.", "Wavevectors q are in the reciprocal axes of the conventional cell.", "The values leave out spin–orbit coupling.", "The remaining notes are on the crystal's structure and ground state.", "The gap in r²SCAN is typically 20 to 30% too narrow, by our tests."], "structure": {"cell": {"a": 6.831, "b": 5.943, "c": 5.486}, "sites": [["Mg", "4b", 0.2492, 0.167, 0], ["In", "2a", 0, 0.3351, 0.4989], ["Sb", "2a", 0, 0.6701, 0.9952], ["N", "2a", 0, 0.349, 0.1022], ["N", "2a", 0, 0.6779, 0.632], ["N", "4b", 0.2355, 0.8337, 0.1177]], "relaxed_in": "r²SCAN", "starting_structure": "a calculated one from the Alexandria database"}, "values": {"has_imaginary_modes": false, "highest_frequency_cm-1": 736, "optical_frequencies_at_gamma_cm-1": [90, 117, 121, 137, 165, 175, 178, 181, 183, 209, 226, 240, 266, 281, 310, 320, 326, 348, 348, 355, 361, 465, 469, 469, 473, 482, 487, 495, 505, 505, 509, 517, 517, 534, 551, 558, 560, 641, 646, 652, 659, 662, 676, 685, 708], "highest_longitudinal_frequency_at_gamma_cm-1": 736, "frequencies_at_zone_boundary_cm-1": {"q = (0, 1/2, 0)": [73, 76, 82, 92, 119, 125, 135, 151, 164, 172, 182, 185, 192, 218, 245, 279, 283, 293, 312, 322, 331, 347, 359, 371, 465, 465, 477, 477, 482, 489, 492, 497, 507, 507, 521, 535, 545, 550, 554, 612, 642, 645, 657, 662, 662, 692, 714, 717], "q = (1/2, 0, 0)": [81, 81, 84, 84, 144, 144, 148, 148, 165, 165, 173, 173, 251, 251, 270, 270, 285, 285, 312, 312, 331, 331, 343, 343, 465, 465, 479, 479, 487, 487, 495, 495, 517, 517, 536, 536, 543, 543, 573, 573, 652, 652, 661, 661, 682, 682, 721, 721], "q = (0, 0, 1/2)": [83, 83, 87, 87, 108, 108, 142, 142, 161, 161, 174, 174, 196, 196, 247, 247, 257, 257, 328, 328, 365, 365, 376, 376, 471, 471, 480, 480, 495, 495, 502, 502, 514, 514, 543, 543, 547, 547, 555, 555, 644, 644, 660, 660, 685, 685, 711, 711], "q = (0, 1/2, 1/2)": [98, 98, 109, 109, 113, 113, 150, 150, 162, 162, 177, 177, 195, 195, 221, 221, 246, 246, 339, 339, 352, 352, 378, 378, 480, 480, 482, 482, 490, 490, 505, 505, 511, 511, 535, 535, 539, 539, 573, 573, 644, 644, 666, 666, 681, 681, 712, 712], "q = (1/2, 1/2, 0)": [101, 101, 101, 101, 133, 133, 152, 152, 161, 161, 171, 171, 262, 262, 268, 268, 286, 286, 293, 293, 328, 328, 339, 339, 463, 463, 483, 483, 491, 491, 498, 498, 516, 516, 520, 520, 543, 543, 583, 583, 654, 654, 662, 662, 690, 690, 707, 707], "q = (1/2, 0, 1/2)": [103, 103, 106, 106, 136, 136, 145, 145, 147, 147, 156, 156, 242, 242, 250, 250, 284, 284, 286, 286, 348, 348, 363, 363, 467, 467, 482, 482, 493, 493, 500, 500, 525, 525, 542, 542, 546, 546, 567, 567, 648, 648, 663, 663, 692, 692, 709, 709], "q = (1/2, 1/2, 1/2)": [108, 108, 109, 109, 140, 140, 151, 151, 158, 158, 163, 163, 219, 219, 230, 230, 304, 304, 306, 306, 339, 339, 346, 346, 478, 478, 481, 481, 485, 485, 498, 498, 515, 515, 534, 534, 563, 563, 573, 573, 651, 651, 668, 668, 683, 683, 710, 710]}, "dispersion_cm-1": {"(ζ, 0, 0)": {"ζ = 0": [0, 0, 0, 90, 117, 121, 137, 165, 175, 178, 181, 187, 209, 227, 240, 266, 281, 310, 321, 326, 348, 348, 355, 361, 465, 469, 470, 473, 482, 487, 496, 505, 509, 517, 517, 532, 551, 558, 560, 565, 646, 652, 659, 662, 676, 685, 708, 729], "ζ = 1/4*": [42, 42, 82, 109, 114, 117, 134, 161, 171, 176, 187, 194, 209, 242, 246, 263, 285, 307, 321, 325, 335, 339, 344, 354, 463, 470, 476, 476, 484, 485, 498, 499, 511, 516, 527, 534, 544, 553, 568, 570, 648, 652, 659, 662, 678, 684, 712, 728], "ζ = 1/2": [81, 81, 84, 84, 144, 144, 148, 148, 165, 165, 173, 173, 251, 251, 270, 270, 285, 285, 312, 312, 331, 331, 343, 343, 465, 465, 479, 479, 487, 487, 495, 495, 517, 517, 536, 536, 543, 543, 573, 573, 652, 652, 661, 661, 682, 682, 721, 721]}, "(0, ζ, 0)": {"ζ = 0": [0, 0, 0, 90, 117, 121, 137, 165, 175, 178, 181, 183, 209, 226, 240, 266, 281, 310, 320, 327, 348, 348, 355, 361, 465, 469, 470, 473, 482, 487, 495, 505, 505, 514, 517, 534, 549, 558, 560, 600, 641, 646, 652, 662, 663, 685, 701, 736], "ζ = 1/4*": [45, 47, 86, 89, 111, 123, 147, 152, 165, 168, 183, 185, 192, 227, 242, 272, 288, 307, 309, 322, 340, 349, 357, 366, 464, 467, 474, 476, 482, 488, 493, 501, 506, 509, 521, 533, 546, 556, 556, 607, 642, 646, 655, 662, 663, 689, 703, 730], "ζ = 1/2": [73, 76, 82, 92, 119, 125, 135, 151, 164, 172, 182, 185, 192, 218, 245, 279, 283, 293, 312, 322, 331, 347, 359, 371, 465, 465, 477, 477, 482, 489, 492, 497, 507, 507, 521, 535, 545, 550, 554, 612, 642, 645, 657, 662, 662, 692, 714, 717]}, "(0, 0, ζ)": {"ζ = 0": [0, 0, 0, 90, 117, 121, 137, 165, 175, 178, 183, 184, 209, 226, 240, 267, 281, 310, 320, 326, 348, 350, 356, 361, 465, 469, 469, 482, 486, 495, 505, 505, 509, 517, 517, 534, 551, 558, 560, 574, 641, 646, 652, 659, 676, 683, 708, 728], "ζ = 1/4*": [49, 50, 92, 96, 107, 114, 133, 149, 171, 171, 178, 180, 182, 222, 239, 254, 260, 306, 316, 330, 354, 361, 367, 368, 466, 472, 473, 484, 488, 496, 503, 503, 511, 517, 524, 537, 552, 553, 556, 568, 642, 645, 656, 661, 680, 683, 706, 723], "ζ = 1/2": [83, 83, 87, 87, 108, 108, 142, 142, 161, 161, 174, 174, 196, 196, 247, 247, 257, 257, 328, 328, 365, 365, 376, 376, 471, 471, 480, 480, 495, 495, 502, 502, 514, 514, 543, 543, 547, 547, 555, 555, 644, 644, 660, 660, 685, 685, 711, 711]}}, "density_of_states": {"bin_width_cm-1": 40, "percent_of_modes": [0, 2, 9, 7, 7, 4, 6, 4, 9, 2, 0, 6, 15, 9, 4, 0, 9, 7, 1]}, "mean_frequency_cm-1": 390, "mean_frequency_by_element_cm-1": {"Mg": 329, "In": 158, "Sb": 210, "N": 525}, "debye_temperature_of_the_mean_frequency_K": 749, "widest_gap_cm-1": 83, "branch_groups": [{"branches": 24, "range_cm-1": [0, 379], "kinetic_energy_percent": {"Mg": 40, "In": 24, "Sb": 23, "N": 14}}, {"branches": 16, "range_cm-1": [462, 612], "kinetic_energy_percent": {"N": 83, "Mg": 15}}, {"branches": 6, "range_cm-1": [641, 695], "kinetic_energy_percent": {"N": 93}}, {"branches": 2, "range_cm-1": [701, 736], "kinetic_energy_percent": {"N": 92}}], "zero_point_energy_meV_per_atom": 72.6, "vibrational_free_energy_meV_per_atom": {"50 K": 72, "100 K": 71, "200 K": 63, "298 K": 49, "600 K": -30, "1000 K": -190}, "vibrational_entropy_J_per_K_mol_atoms": {"50 K": 1.0, "100 K": 4.0, "200 K": 11.0, "298 K": 17.5, "600 K": 32.1, "1000 K": 44.1}, "isochoric_heat_capacity_J_per_K_mol_atoms": {"50 K": 2.5, "100 K": 6.7, "200 K": 13.9, "298 K": 18.2, "600 K": 22.8, "1000 K": 24.1}, "isochoric_specific_heat_at_298_K_J_per_g_K": 0.427, "mean_on_site_force_constant_N_per_m": {"Mg": 174, "In": 234, "Sb": 488, "N": 245}, "rms_displacement_along_one_axis_at_298_K_Å": {"Mg": 0.074, "In": 0.07, "Sb": 0.06, "N": 0.073}, "rms_displacement_along_one_axis_at_0_K_Å": {"Mg": 0.05, "In": 0.034, "Sb": 0.03, "N": 0.053}, "rms_displacement_by_axis_at_298_K_Å": {"Mg": {"a": 0.074, "b": 0.072, "c": 0.077}, "In": {"a": 0.066, "b": 0.072, "c": 0.072}, "Sb": {"a": 0.059, "b": 0.061, "c": 0.062}, "N": {"a": 0.073, "b": 0.073, "c": 0.075}}}, "ground_state": {"method": "r²SCAN", "program": "dft", "energy_above_hull_meV_per_atom": 7, "magnetic_order": "none"}, "notes_on_the_results": {"notes": ["The zone's boundary is listed only where a wave doubles the cell. The softest mode there has 45% of its kinetic energy on In, 37% on Sb and 12% on N, and moves the atoms mostly along a. In moves furthest."]}, "run_times": {"this_property": ["r²SCAN single point (16 atoms, 128 k-points): 27 s on 4 vCPUs (AMD EPYC).", "r²SCAN single point, 118 runs: from 11 s (16 atoms, 128 k-points) to 49 s (32 atoms, 4×4×4 k-mesh) on 16 vCPUs, summing to 48 min.", "r²SCAN DFPT permittivity and Born charges with their ground state (16 atoms, 72 k-points, 336-point k-mesh for the density and further k-points of its own for the field's response): 92 s on 16 vCPUs (AMD EPYC).", "phonopy, phonon spectrum and thermal properties from given force constants (16 atoms): 8 s on 4 vCPUs (Intel Xeon).", "phonopy, phonon density of states from given force constants (16 atoms): 3 s on 4 vCPUs (Intel Xeon).", "phonopy, phonon dispersion from given force constants (16 atoms): 1 s on 4 vCPUs (Intel Xeon).", "Together these used 13 vCPU-hours."]}}